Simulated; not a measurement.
{"subject": "GaAs with Cd on 3.12% of the Ga sites (6.9×10²⁰ cm⁻³)", "series": ["Dopants on 3.12% of the Ga sites of GaAs (6.9×10²⁰ cm⁻³)", "Cd on Ga in GaAs"], "host": {"name": "GaAs", "space_group": "F-43m", "conventional_vectors_ang": {"a": [5.668, 0.0, 0.0], "b": [0.0, 5.668, 0.0], "c": [0.0, 0.0, 5.668]}, "about": "Its lattice was relaxed beforehand in our DFT code, with r²SCAN.", "conduction_edge_at": "Γ", "valence_edge_at": "Γ"}, "cell": {"about": "One neutral dopant in a periodic cell with the undoped lattice, so the dopants form an ordered array, all of them substitutional, with no pairs, clusters or compensating defects. It doesn't show whether so much can be dissolved, or how much of it would be active in a real sample. In particular, one neutral dopant can't form a negative DX centre by taking another's electron.", "formula": "Ga31As32Cd", "nearest_dopants_apart_ang": 11.3, "vectors_ang": [[11.336, 0.0, 0.0], [0.0, 11.336, 0.0], [0.0, 0.0, 11.336]]}, "structure": {"method": "r²SCAN in VASP 6.6.1 (our patched build), on a k-mesh of 3×3×3, through Γ, with our own optimiser. PBEsol first relaxed 6 starts with no symmetry in a cell of 64 atoms: the dopant on its site, with its neighbours moved out or in, with a bond broken in either of two ways, and shaken. r²SCAN then relaxed the lowest few there, each with the symmetry that it nearly had, and the best once more with no symmetry and a bond stretched. A form with less symmetry is taken only if it's lower by about 0.03 eV. In r²SCAN, a dopant whose valence differs from the replaced atom's began with a moment, and unless one is given lost it, or was lower without it. A hybrid's own relaxation, which wasn't run, might trap a carrier that this leaves free.", "site": "Ga site, beside 4 As", "point_group": "-43m", "keeps_the_site's_symmetry": true, "dopant's_move_ang": 0.0, "bonds_ang": ["As 2.571", "As 2.571", "As 2.571", "As 2.571"], "the_replaced_atom's_bonds_ang": ["As 2.454", "As 2.454", "As 2.454", "As 2.454"], "atoms_near_the_dopant_ang": ["Cd 0.000 0.000 0.000", "As -1.484 1.484 -1.484", "As -1.484 -1.484 1.484", "As 1.484 1.484 1.484", "As 1.484 -1.484 -1.484", "Ga 0.023 2.848 2.848", "Ga -0.023 2.848 -2.848", "Ga -0.023 -2.848 2.848", "Ga 0.023 -2.848 -2.848", "Ga 2.848 0.023 2.848", "Ga 2.848 -0.023 -2.848", "Ga 2.848 2.848 0.023", "Ga 2.848 -2.848 -0.023", "Ga -2.848 -0.023 2.848", "Ga -2.848 0.023 -2.848", "Ga -2.848 2.848 -0.023", "Ga -2.848 -2.848 0.023"]}, "lattice_strain": {"method": "r²SCAN in VASP 6.6.1 (our patched build): the doped cell's stress, less the undoped cell's and corrected for the plane waves' cutoff and the forces left on its atoms, over the host's stiffness. This is the strain that would free the cell, to first order, averaged over the dopant's orientations. It includes the free carriers' own effect. The bands below are at the undoped lattice, and the gap's further change is the undoped host's under this strain, in r²SCAN.", "known_error": "Against measured lattices, for 17 dopants in Si, Ge, diamond, GaAs, GaSb and two oxides, the median error in the strain over the dopants' density was 0.25 Å³, or 9%, with every sign right, which passed our check. In those oxides, Nb's in SrTiO₃ was 1% too large, and Sn's in In₂O₃ 37% too small. It has no layered host.", "mean_linear_strain_percent": 0.212, "linear_strain_over_the_dopants'_density_ang3": 3.09, "gap's_further_change_eV": -0.051}, "bands": {"method": "Each method is a self-consistent run in VASP 6.6.1 (our patched build) on the structure above, with a Gaussian smearing of 0.08 eV and no spin–orbit coupling. Our own script unfolds its orbitals by projecting them on the host's Bloch states. A doped cell's band edge is where most of the weight of the host's edge state has gone, so the dopant's own states may lie in the gap beyond it. Where the dopant splits degenerate states, an edge or valley is the mean of those that fold onto one k-point of the cell. Changes are from the same cell with no dopant, and an edge's own shift is against the mean potential at the cores of the host's atoms beyond the dopant's neighbours. A share on an atom is that of the weight within all the atoms' spheres. Carriers count as free where over half of their orbital (or 35%, if that gives a whole number of them) lies on the host's few states nearest the edge, or nearly all on its nearest dozen, and the edge itself holds some. Two filled orbitals that share one such state evenly count as one. The plane waves reach 430 eV, with the PAW files As_GW, Cd_GW and Ga_d_GW. The undoped host's Fermi surface for that many carriers comes from fine k-meshes of its primitive cell, in the same method, at 0 K, and gives the rigid bands' values. The unfolded band's shift and slope at 4 pairs of k-points then give the values with the dopant, and those with the same carriers in a uniform background in its place. Those points lie away from the array's Bragg planes, on HSE06's surface for the nearest of 0.5, 1, 2 or 3 carriers in the cell. An ordered array also slows an orbital just by mixing in the host's states that it folds nearby, as a random alloy wouldn't. So the slope is divided by that which the same mixture of up to 14 of the nearest would have in the rigid bands. The Fermi level and the edges keep the array's repulsion between those states, except among nearly level ones, whose mean is taken. The optical mass is ne²/ε₀ωp², with ωp unscreened, so a measured plasma edge lies lower by about √ε∞. It has no enhancement by phonons. None of these functionals has the carriers' dynamical screening, which narrows a real doped crystal's gap, and only the hybrid has part of their exchange. The absorption edge is the lowest vertical transition that the carriers don't block, whether or not it's allowed, with no excitons or band tails. The band that holds no carriers is taken to shift as its edge does. The array folds host states near the valence edge onto each other, and the dopant's self-consistent potential mixes them. The scattering potential is the root-mean-square matrix element between those that first become nearly level, about 0.27 eV from the edge and 0.55 Å⁻¹ apart, times the cell's volume. Where a second band is nearly level at the same wavevector, the mean includes the element with it too, which may be zero by symmetry. In the Born approximation the rate of scattering between them goes as its square. It isn't a mobility, and says nothing of scattering between other states. It's left out where the dopant mixes them strongly with further levels.", "known_error": "The masses missed our check against measured plasma energies: for 10 pairs of host and dopant, HSE06's median error was 32%, and the meta-GGAs' 19 to 34%. In HSE06, Mo in In₂O₃ got no mass, and counts as a miss. P in Ge was within 1%, Sn in In₂O₃ about 10% too light, C in GaAs 45% too heavy, and Nb in SrTiO₃ 65% too light. Two labs' masses for Al in ZnO themselves differ by a factor of 1.8. The rise of the absorption edge, or of the Fermi level over the valence edge, missed our check: for 10 donors in oxides and GaN, HSE06's was always above the measured one, by a median of 0.24 eV, or 82%, and the meta-GGAs' by 0.23 to 0.29 eV. It had the right order in 39 of the 41 pairs of one lab's samples that differ by over 0.05 eV. The gap's narrowing by carriers missed our check: for Si in β-Ga₂O₃ and Zn in GaAs, HSE06 gave only about 12% of that inferred from measurements, and the meta-GGAs about 5%. In our tests on F in ZnO and Al in Si, a cutoff of 620 eV with finer grids moved the meta-GGAs' change of gap, Fermi level and mass by at most 1%. For Al in 54 atoms of Si, a finer k-mesh moved HSE06's by 3%, 1% and under 1%. The array's shape matters. For 147 dopants in two shapes of cell, scaled to one concentration, r²SCAN's change of gap differed by a median of 0.012 eV (28% of it), and for one in ten by over 0.04 eV, or more than its own size. Between two shapes of cell, for 120 donors and acceptors in r²SCAN, the dopant's effect on the Fermi level differed by a median of 0.006 eV (2% of its depth), and for one in ten by over 0.04 eV (9%). Its effect on the mass differed by under 4% of the mass for nine in ten. ", "HSE06, a screened hybrid": {"k_mesh": "2×2×2, shifted off Γ", "spin": "It was run without spin.", "outcome": "Each dopant gives 1 free hole to the host's valence band, or 6.9×10²⁰ cm⁻³.", "undoped_gap_eV": 1.304, "gap_change_eV": -0.071, "conduction_edge": {"shift_eV": 0.054, "weight_kept_percent": 94, "on_the_dopant_percent": 0.3}, "valence_edge": {"shift_eV": 0.125, "weight_kept_percent": 94, "on_the_dopant_percent": 2.7}, "next_valleys": [{"band": "conduction", "at": "L", "from_the_edge_when_undoped_eV": 0.411, "change_eV": 0.014}], "free_holes": {"with_the_dopant": {"fermi_level_below_the_valence_edge_eV": 0.217, "fermi_level_below_the_conduction_edge_eV": 1.45, "absorption_edge's_rise_eV": 0.328, "optical_mass_in_electron_masses": 0.401, "unscreened_plasma_energy_eV": 1.54}, "undoped_in_a_uniform_background": {"gap_change_eV": -0.017, "fermi_level_below_the_valence_edge_eV": 0.232, "absorption_edge's_rise_eV": 0.397, "optical_mass_in_electron_masses": 0.395, "unscreened_plasma_energy_eV": 1.55}, "undoped_with_rigid_bands": {"fermi_level_below_the_valence_edge_eV": 0.228, "absorption_edge's_rise_eV": 0.41, "optical_mass_in_electron_masses": 0.397, "unscreened_plasma_energy_eV": 1.54, "states_at_the_fermi_level_per_eV_cm3": 4.7e+21}}, "band_at_the_fermi_surface": {"slope_over_the_undoped_band's": 0.99, "at_each_pair_of_k_points": [0.99, 0.99, 0.99, 0.99], "with_only_the_seven_nearest_put_down_to_the_array": 0.95, "with_the_array's_own_slowing": 0.92, "weight_kept_percent": 88, "on_the_dopant_percent": 3.5, "mostly_in_its_shell": "p", "on_the_replaced_atom_when_undoped_percent": 0.9}, "scattering_potential_for_holes_eV_ang3": 78.0}, "r²SCAN, a meta-GGA": {"k_mesh": "6×6×6, shifted off Γ", "spin": "It was run without spin.", "outcome": "Each dopant gives 1 free hole to the host's valence band, or 6.9×10²⁰ cm⁻³.", "gap_change_eV": -0.052, "conduction_edge": {"shift_eV": 0.056, "weight_kept_percent": 94, "on_the_dopant_percent": 0.3}, "valence_edge": {"shift_eV": 0.107, "weight_kept_percent": 94, "on_the_dopant_percent": 2.9}, "next_valleys": [{"band": "conduction", "at": "L", "from_the_edge_when_undoped_eV": 0.409, "change_eV": 0.013}], "free_holes": {"with_the_dopant": {"fermi_level_below_the_valence_edge_eV": 0.209, "fermi_level_below_the_conduction_edge_eV": 1.083, "absorption_edge's_rise_eV": 0.341, "optical_mass_in_electron_masses": 0.411, "unscreened_plasma_energy_eV": 1.52}, "undoped_in_a_uniform_background": {"gap_change_eV": 0.006, "fermi_level_below_the_valence_edge_eV": 0.224, "absorption_edge's_rise_eV": 0.414, "optical_mass_in_electron_masses": 0.404, "unscreened_plasma_energy_eV": 1.53}, "undoped_with_rigid_bands": {"fermi_level_below_the_valence_edge_eV": 0.225, "absorption_edge's_rise_eV": 0.409, "optical_mass_in_electron_masses": 0.402, "unscreened_plasma_energy_eV": 1.53, "states_at_the_fermi_level_per_eV_cm3": 4.7e+21}, "rigid_bands'_change_with_spin_orbit_coupling": {"fermi_level's_depth_eV": 0.097, "optical_mass_percent": 24}}, "band_at_the_fermi_surface": {"slope_over_the_undoped_band's": 0.98, "at_each_pair_of_k_points": [0.98, 0.98, 0.98, 0.98], "with_only_the_seven_nearest_put_down_to_the_array": 0.94, "with_the_array's_own_slowing": 0.9, "weight_kept_percent": 86, "on_the_dopant_percent": 3.8, "mostly_in_its_shell": "p", "on_the_replaced_atom_when_undoped_percent": 0.9}, "scattering_potential_for_holes_eV_ang3": 77.0}, "TASK, a meta-GGA made for band gaps": {"k_mesh": "6×6×6, shifted off Γ", "spin": "It was run without spin.", "outcome": "Each dopant gives 1 free hole to the host's valence band, or 6.9×10²⁰ cm⁻³.", "gap_change_eV": -0.071, "conduction_edge": {"shift_eV": 0.049, "weight_kept_percent": 93, "on_the_dopant_percent": 0.2}, "valence_edge": {"shift_eV": 0.12, "weight_kept_percent": 93, "on_the_dopant_percent": 3.0}, "next_valleys": [{"band": "conduction", "at": "L", "from_the_edge_when_undoped_eV": 0.337, "change_eV": 0.019}], "free_holes": {"with_the_dopant": {"fermi_level_below_the_valence_edge_eV": 0.218, "fermi_level_below_the_conduction_edge_eV": 1.697, "absorption_edge's_rise_eV": 0.321, "optical_mass_in_electron_masses": 0.404, "unscreened_plasma_energy_eV": 1.53}, "undoped_in_a_uniform_background": {"gap_change_eV": 0.009, "fermi_level_below_the_valence_edge_eV": 0.235, "absorption_edge's_rise_eV": 0.418, "optical_mass_in_electron_masses": 0.396, "unscreened_plasma_energy_eV": 1.55}, "undoped_with_rigid_bands": {"fermi_level_below_the_valence_edge_eV": 0.236, "absorption_edge's_rise_eV": 0.41, "optical_mass_in_electron_masses": 0.394, "unscreened_plasma_energy_eV": 1.55, "states_at_the_fermi_level_per_eV_cm3": 4.6e+21}}, "band_at_the_fermi_surface": {"slope_over_the_undoped_band's": 0.97, "at_each_pair_of_k_points": [0.98, 0.97, 0.97, 0.97], "with_only_the_seven_nearest_put_down_to_the_array": 0.94, "with_the_array's_own_slowing": 0.9, "weight_kept_percent": 86, "on_the_dopant_percent": 4.0, "mostly_in_its_shell": "p", "on_the_replaced_atom_when_undoped_percent": 0.8}, "scattering_potential_for_holes_eV_ang3": 84.0}, "LAK, a meta-GGA made for gaps and bonding": {"k_mesh": "6×6×6, shifted off Γ", "spin": "It was run without spin.", "outcome": "Each dopant gives 1 free hole to the host's valence band, or 6.9×10²⁰ cm⁻³.", "gap_change_eV": -0.074, "conduction_edge": {"shift_eV": 0.046, "weight_kept_percent": 92, "on_the_dopant_percent": 0.2}, "valence_edge": {"shift_eV": 0.12, "weight_kept_percent": 93, "on_the_dopant_percent": 3.3}, "next_valleys": [{"band": "conduction", "at": "L", "from_the_edge_when_undoped_eV": 0.269, "change_eV": 0.021}], "free_holes": {"with_the_dopant": {"fermi_level_below_the_valence_edge_eV": 0.203, "fermi_level_below_the_conduction_edge_eV": 1.543, "absorption_edge's_rise_eV": 0.3, "optical_mass_in_electron_masses": 0.43, "unscreened_plasma_energy_eV": 1.48}, "undoped_in_a_uniform_background": {"gap_change_eV": 0.0, "fermi_level_below_the_valence_edge_eV": 0.221, "absorption_edge's_rise_eV": 0.393, "optical_mass_in_electron_masses": 0.421, "unscreened_plasma_energy_eV": 1.5}, "undoped_with_rigid_bands": {"fermi_level_below_the_valence_edge_eV": 0.222, "absorption_edge's_rise_eV": 0.393, "optical_mass_in_electron_masses": 0.419, "unscreened_plasma_energy_eV": 1.5, "states_at_the_fermi_level_per_eV_cm3": 4.9e+21}}, "band_at_the_fermi_surface": {"slope_over_the_undoped_band's": 0.97, "at_each_pair_of_k_points": [0.98, 0.98, 0.97, 0.97], "with_only_the_seven_nearest_put_down_to_the_array": 0.93, "with_the_array's_own_slowing": 0.89, "weight_kept_percent": 84, "on_the_dopant_percent": 4.3, "mostly_in_its_shell": "p", "on_the_replaced_atom_when_undoped_percent": 0.9}, "scattering_potential_for_holes_eV_ang3": 84.0}, "agreement": "The methods agree on the number of free carriers. At the undoped lattice the gap narrows in HSE06, r²SCAN, TASK and LAK. Against the rigid bands', the optical mass changes by no more than 8% in HSE06, r²SCAN, TASK and LAK."}, "run_times": ["PBEsol relaxation of a doped cell in VASP, 6 runs (64 atoms): 211 to 380 s each on 8 vCPUs (AMD EPYC, Intel Xeon).", "r²SCAN relaxation of a doped cell in VASP, 3 runs (64 atoms): 1,401 to 5,886 s each on 32 vCPUs (AMD EPYC).", "r²SCAN bands of the doped cell in VASP (64 atoms): 1,153 s on 32 vCPUs (AMD EPYC).", "r²SCAN stress of the doped cell in VASP (64 atoms): 1,066 s on 32 vCPUs (AMD EPYC).", "r²SCAN stress of the undoped cell in VASP (64 atoms): 769 s on 32 vCPUs (AMD EPYC).", "r²SCAN bands of the undoped cell in VASP (64 atoms): 922 s on 32 vCPUs (AMD EPYC).", "r²SCAN bands of the undoped cell with carriers in a uniform background in VASP (64 atoms): 942 s on 32 vCPUs (AMD EPYC).", "TASK bands of the doped cell in VASP (64 atoms): 1,904 s on 32 vCPUs (AMD EPYC).", "TASK bands of the undoped cell in VASP (64 atoms): 847 s on 32 vCPUs (AMD EPYC).", "TASK bands of the undoped cell with carriers in a uniform background in VASP (64 atoms): 1,055 s on 32 vCPUs (AMD EPYC).", "LAK bands of the doped cell in VASP (64 atoms): 959 s on 32 vCPUs (Intel Xeon).", "LAK bands of the undoped cell in VASP (64 atoms): 983 s on 32 vCPUs (AMD EPYC).", "LAK bands of the undoped cell with carriers in a uniform background in VASP (64 atoms): 703 s on 32 vCPUs (Intel Xeon).", "HSE06 bands of the doped cell in VASP (64 atoms): 5,043 s on 32 vCPUs (AMD EPYC).", "HSE06 bands of the undoped cell in VASP (64 atoms): 6,472 s on 32 vCPUs (AMD EPYC).", "HSE06 bands of the undoped cell with carriers in a uniform background in VASP (64 atoms): 5,517 s on 32 vCPUs (AMD EPYC)."]}